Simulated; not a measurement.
{"formula": "BaZrS3", "space_group": "Pnma", "property": "relaxed structure and ground state", "method": {"name": "LAK", "program": "VASP 6.6.1", "in_general": "The crystal is relaxed with density functional theory in VASP, a plane-wave PAW code, using LAK, a meta-GGA functional, with spin. DFT starts from a learned potential's guess (PET-MAD or PET-OMat) where that lies near the starting structure, and from the starting structure too where the guess goes far. A few collinear magnetic orders are tried wherever a moment survives, and the relaxation keeps the starting symmetry unless such an order lowers it. All this is at 0 K, for perfectly ordered crystals, without zero-point energy, spin–orbit coupling, a Hubbard U or long-range dispersion forces. VASP gives the energies, forces and stresses, and our own optimiser moves the atoms and the cell, with the stress corrected for the finite cutoff."}, "structure": {"cell": {"a": 7.208, "b": 10.115, "c": 7.089}, "sites": [["Ba", "4c", 0.049, 0.25, 0.4898], ["Zr", "4a", 0, 0, 0], ["S", "4c", 0.4928, 0.25, 0.5651], ["S", "8d", 0.2098, 0.5341, 0.7095]], "relaxed_in": "LAK", "starting_structure": "a calculated one from the Materials Project", "before_relaxation": {"space_group": "Pnma", "cell": {"a": 7.134, "b": 10.042, "c": 7.064}, "sites": [["Ba", "4c", 0.043, 0.25, 0.4912], ["Zr", "4a", 0, 0, 0], ["S", "4c", 0.4942, 0.25, 0.5609], ["S", "8d", 0.2133, 0.5318, 0.7134]]}}, "values": {"volume_Å3_per_atom": 25.84, "density_g_per_cm3": 4.17, "formation_energy_eV_per_atom": -2.131, "band_gap_eV": 1.6, "least_direct_gap_eV": 1.62, "magnetic_order": "none"}, "notes_on_the_results": {"notes": ["Relaxed BaZrS₃: space group Pnma, 20 atoms in the primitive cell, 25.84 Å³ per atom, 4.17 g/cm³", "Neighbours: Ba has 10 S (8 at 3.18 to 3.47 and 2 at 3.95 to 4.04 Å) [2 more S at 4.33 Å]. Zr has 6 S (2 at 2.57, 2 at 2.58 and 2 at 2.59 Å) [ZrS₆ octahedron]. S1 has 2 Zr at 2.57 Å (159° apart) and 4 Ba (2 at 3.18 to 3.24 and 2 at 3.95 to 4.04 Å). S2 has 2 Zr at 2.58 and 2.59 Å (156° apart) and 3 Ba (1 at 3.20, 1 at 3.43 and 1 at 3.47 Å).", "Formation energy: −2.131 eV per atom, from bcc Ba (space group Im-3m), hcp Zr (space group P6_3/mmc) and orthorhombic S₈ (space group Fddd).", "Magnetism: no moments survive from a start with parallel spins.", "Band gap (LAK): 1.60 eV, indirect, from the zone-boundary point k = (0.5, 0, 0.5) to Γ. The least direct gap is 1.62 eV, at Γ. Here k is in the reciprocal axes of the conventional cell."]}, "run_times": {"this_calculation": ["VASP, LAK single point, 2 runs (20 atoms): 8.5 min (36 k-points) and 9.3 min (18 k-points, spin-polarised, light settings) on 4 vCPUs (AMD EPYC).", "The learned potential PET-OMat, finite-difference Hessian to precondition DFT's relaxation (20 atoms): 8 s on 4 vCPUs (Intel Xeon).", "VASP, LAK relaxation (20 atoms, 18 k-points, 3 steps): 4.3 min on 16 vCPUs (Intel Xeon).", "VASP, LAK single point with band energies (20 atoms, 24 k-points, bands at 60 k-points): 12 min on 16 vCPUs (AMD EPYC).", "Together these used 5.5 vCPU-hours."]}}